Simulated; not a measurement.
{"series": "Exchange of H in MH3 with NH3, in the gas", "what_changes": "the central atom, M", "about": "These values are gathered from the members' own records, and the series may have further members that aren't given here. A pair of members is compared in the methods that have both. The methods disagree on it if two put it in opposite orders, each by more than any stated margin, and it's otherwise too close to tell if one is within that margin. Signs are counted likewise. A percentage is null where the mean size is within the margin. Agreement between methods doesn't show that they're right.", "quantities": [{"quantity": "the reaction's enthalpy at 298 K, in kJ/mol", "methods_and_checks": ["Single points, in Gaussian bases, on PBE0-D3(BJ) structures, with shared vibrational and spin–orbit terms. CCSD(T) is in a triple-zeta basis, with MP2's correction to quadruple zeta. A member may never have been made. The check that follows covers only the members that are marked as within it. On 30 measured exchange enthalpies (nearly all the mean, per ligand, of replacing all of a centre's halides, methyls or hydrides with HF or water), ωB97M-V is off by a mean of 5 kJ/mol (11%), and passes the marks that were set beforehand."], "members": [{"member": "ScH3", "ωB97M-V": -116.0, "PBE0-D3(BJ)": -117.7, "r²SCAN-D4": -128.7, "ωB97M(2)": -122.4, "CCSD(T)": -124.9}, {"member": "YH3", "ωB97M-V": -111.5, "PBE0-D3(BJ)": -110.3, "r²SCAN-D4": -119.0, "ωB97M(2)": -114.7, "CCSD(T)": -115.5}, {"member": "LaH3", "ωB97M-V": -105.8, "PBE0-D3(BJ)": -103.0, "r²SCAN-D4": -111.5, "ωB97M(2)": -108.5, "CCSD(T)": -107.0}, {"member": "BH3", "ωB97M-V": -139.0, "PBE0-D3(BJ)": -140.4, "r²SCAN-D4": -145.2, "ωB97M(2)": -138.7, "CCSD(T)": -136.3}, {"member": "AlH3", "ωB97M-V": -89.6, "PBE0-D3(BJ)": -85.0, "r²SCAN-D4": -95.9, "ωB97M(2)": -89.0, "CCSD(T)": -91.6}, {"member": "GaH3", "ωB97M-V": -38.4, "PBE0-D3(BJ)": -36.8, "r²SCAN-D4": -45.7, "ωB97M(2)": -42.6, "CCSD(T)": -45.5}, {"member": "InH3", "ωB97M-V": -7.2, "PBE0-D3(BJ)": -4.4, "r²SCAN-D4": -13.6, "ωB97M(2)": -11.6, "CCSD(T)": -13.3}, {"member": "PH3", "ωB97M-V": 38.4, "PBE0-D3(BJ)": 41.6, "r²SCAN-D4": 39.7, "ωB97M(2)": 40.0, "CCSD(T)": 41.0}, {"member": "AsH3", "ωB97M-V": 55.5, "PBE0-D3(BJ)": 58.1, "r²SCAN-D4": 54.9, "ωB97M(2)": 54.6, "CCSD(T)": 56.3}, {"member": "SbH3", "ωB97M-V": 37.9, "PBE0-D3(BJ)": 41.3, "r²SCAN-D4": 35.0, "ωB97M(2)": 36.5, "CCSD(T)": 36.6}, {"member": "BiH3", "ωB97M-V": 47.1, "PBE0-D3(BJ)": 49.3, "r²SCAN-D4": 40.8, "ωB97M(2)": 44.1, "CCSD(T)": 43.6}], "agreement": {"margin": 4.0, "all methods": {"on_each_member's_sign": {"agree": 11, "disagree": 0}, "on_each_pair's_order": {"agree": 53, "disagree": 0, "too_close_to_tell": 2}}, "PBE0-D3(BJ) against ωB97M-V": {"on_each_member's_sign": {"agree": 11, "disagree": 0}, "on_each_pair's_order": {"agree": 54, "disagree": 0, "too_close_to_tell": 1}, "mean_difference": 1.94, "mean_absolute_difference_as_percent_of_the_mean_size": 3.5, "mean_absolute_difference_in_changes_between_members_as_percent_of_their_mean_size": 2.4}, "r²SCAN-D4 against ωB97M-V": {"on_each_member's_sign": {"agree": 11, "disagree": 0}, "on_each_pair's_order": {"agree": 53, "disagree": 0, "too_close_to_tell": 2}, "mean_difference": -5.51, "mean_absolute_difference_as_percent_of_the_mean_size": 8.0, "mean_absolute_difference_in_changes_between_members_as_percent_of_their_mean_size": 4.6}, "ωB97M(2) against ωB97M-V": {"on_each_member's_sign": {"agree": 11, "disagree": 0}, "on_each_pair's_order": {"agree": 54, "disagree": 0, "too_close_to_tell": 1}, "mean_difference": -2.15, "mean_absolute_difference_as_percent_of_the_mean_size": 3.6, "mean_absolute_difference_in_changes_between_members_as_percent_of_their_mean_size": 3.3}, "CCSD(T) against ωB97M-V": {"on_each_member's_sign": {"agree": 11, "disagree": 0}, "on_each_pair's_order": {"agree": 53, "disagree": 0, "too_close_to_tell": 2}, "mean_difference": -2.55, "mean_absolute_difference_as_percent_of_the_mean_size": 5.1, "mean_absolute_difference_in_changes_between_members_as_percent_of_their_mean_size": 5.1}}}, {"quantity": "the saddle point's enthalpy over the separate reactants at 298 K, in kJ/mol", "methods_and_checks": ["Single points, in Gaussian bases, on PBE0-D3(BJ) structures, with shared vibrational and spin–orbit terms. CCSD(T) is in a triple-zeta basis, with MP2's correction to quadruple zeta. A member may never have been made. The check that follows covers only the members that are marked as within it. A check on 9 measured activation energies (of β-hydride elimination from alkyls of B, Al and Ga, and of the decay of SiH4, Si2H6 and GeH4) missed its marks, as only 5 gave a saddle in PBE0. With ωB97M-V added for such saddles, 9 of the same cases give one, and ωB97M-V is off by a mean of 10 kJ/mol (6.3%), and most on Si2H6, whose saddle lies under its products. Its changes between like molecules are 83% off, and too few are clear for a verdict. Any complex of the two reactants isn't calculated here. Where a Lewis acid meets a base such as NH3 or H2O, the barrier from their complex can be higher by 100 kJ/mol or more."], "members": [{"member": "ScH3", "note": "The saddle lies below the separate reactants, which first bind to each other.", "ωB97M-V": -70.0, "PBE0-D3(BJ)": -88.0, "r²SCAN-D4": -98.7, "ωB97M(2)": -76.3, "CCSD(T)": -82.1}, {"member": "YH3", "note": "The saddle lies below the separate reactants, which first bind to each other.", "ωB97M-V": -72.4, "PBE0-D3(BJ)": -87.6, "r²SCAN-D4": -96.2, "ωB97M(2)": -75.2, "CCSD(T)": -76.1}, {"member": "LaH3", "note": "The saddle lies below the separate reactants, which first bind to each other.", "ωB97M-V": -59.3, "PBE0-D3(BJ)": -70.9, "r²SCAN-D4": -76.8, "ωB97M(2)": -61.9, "CCSD(T)": -59.7}, {"member": "BH3", "ωB97M-V": 28.6, "PBE0-D3(BJ)": 6.1, "r²SCAN-D4": 8.2, "ωB97M(2)": 32.9, "CCSD(T)": 38.2}, {"member": "AlH3", "ωB97M-V": 3.8, "PBE0-D3(BJ)": -10.7, "r²SCAN-D4": -20.4, "ωB97M(2)": 7.2, "CCSD(T)": 6.0}, {"member": "GaH3", "ωB97M-V": 66.0, "PBE0-D3(BJ)": 51.6, "r²SCAN-D4": 43.5, "ωB97M(2)": 65.1, "CCSD(T)": 63.9}, {"member": "InH3", "ωB97M-V": 76.0, "PBE0-D3(BJ)": 64.4, "r²SCAN-D4": 54.7, "ωB97M(2)": 74.7, "CCSD(T)": 75.1}, {"member": "PH3", "ωB97M-V": 258.9, "PBE0-D3(BJ)": 241.7, "r²SCAN-D4": 243.7, "ωB97M(2)": 266.0, "CCSD(T)": 268.9}, {"member": "AsH3", "ωB97M-V": 243.7, "PBE0-D3(BJ)": 226.3, "r²SCAN-D4": 227.3, "ωB97M(2)": 249.6, "CCSD(T)": 253.4}, {"member": "SbH3", "ωB97M-V": 186.1, "PBE0-D3(BJ)": 169.2, "r²SCAN-D4": 165.3, "ωB97M(2)": 189.9, "CCSD(T)": 191.9}, {"member": "BiH3", "ωB97M-V": 176.9, "PBE0-D3(BJ)": 160.8, "r²SCAN-D4": 154.8, "ωB97M(2)": 179.2, "CCSD(T)": 181.7}], "agreement": {"margin": 4.0, "all methods": {"on_each_member's_sign": {"agree": 10, "disagree": 1}, "on_each_pair's_order": {"agree": 54, "disagree": 0, "too_close_to_tell": 1}}, "PBE0-D3(BJ) against ωB97M-V": {"on_each_member's_sign": {"agree": 10, "disagree": 0, "too_close_to_tell": 1}, "on_each_pair's_order": {"agree": 54, "disagree": 0, "too_close_to_tell": 1}, "mean_difference": -15.9, "mean_absolute_difference_as_percent_of_the_mean_size": 14.1, "mean_absolute_difference_in_changes_between_members_as_percent_of_their_mean_size": 2.4}, "r²SCAN-D4 against ωB97M-V": {"on_each_member's_sign": {"agree": 10, "disagree": 0, "too_close_to_tell": 1}, "on_each_pair's_order": {"agree": 54, "disagree": 0, "too_close_to_tell": 1}, "mean_difference": -21.2, "mean_absolute_difference_as_percent_of_the_mean_size": 18.8, "mean_absolute_difference_in_changes_between_members_as_percent_of_their_mean_size": 3.0}, "ωB97M(2) against ωB97M-V": {"on_each_member's_sign": {"agree": 10, "disagree": 0, "too_close_to_tell": 1}, "on_each_pair's_order": {"agree": 54, "disagree": 0, "too_close_to_tell": 1}, "mean_difference": 1.17, "mean_absolute_difference_as_percent_of_the_mean_size": 3.3, "mean_absolute_difference_in_changes_between_members_as_percent_of_their_mean_size": 3.4}, "CCSD(T) against ωB97M-V": {"on_each_member's_sign": {"agree": 10, "disagree": 0, "too_close_to_tell": 1}, "on_each_pair's_order": {"agree": 54, "disagree": 0, "too_close_to_tell": 1}, "mean_difference": 2.08, "mean_absolute_difference_as_percent_of_the_mean_size": 4.9, "mean_absolute_difference_in_changes_between_members_as_percent_of_their_mean_size": 5.4}}}]}